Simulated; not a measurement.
{"formula": "Ga2HfBr6", "space_group": "P-31m", "property": "refractive index and optical absorption", "method": {"name": "r²SCAN+rVV10 by independent particles, moved to HSE06's gap, without excitons, local fields, phonons or spin–orbit coupling", "program": "dft", "known_error": "In our tests on 54 crystals with direct gaps over 1.2 eV, it missed the refractive index measured below the gap by 3% on average, while Abbe numbers were about a quarter too high, and absorption near the edge was often only half the measured."}, "notes": ["Local fields would lower the index and the absorption most for light polarised perpendicular to its layers. In our tests on four layered semiconductors, that index less the one within the layers was 0.2 to 0.6 too high, so a large birefringence may be half the real one, and a small one many times too small or of the wrong sign.", "The onsets share the error of HSE06's gap. In our tests on 31 oxides and halides of Zn, Cd, Ga, In, Ge, Sn or Sb, HSE06's gap was nearly always narrower than the measured one, by 0.55 eV on average.", "The remaining notes are on the crystal's structure and ground state.", "The gap of a halide in r²SCAN+rVV10 is typically 25 to 35% too narrow, by our tests."], "caution": "Some of these results are doubtful; see the notes after them.", "values": {"refractive_index_at_long_wavelengths": 2.18, "electronic_permittivity": 4.73, "refractive_index_at_589_nm": 2.34, "refractive_index_at_589_nm_by_polarisation": {"across c": 2.45, "along c": 2.1}, "birefringence_at_long_wavelengths": 0.228, "birefringence_at_589_nm": 0.353, "abbe_number": 7.6, "onset_of_direct_absorption_at_1_per_μm_eV": 3.0, "onset_above_band_gap_eV": 0.06, "onset_of_direct_absorption_at_10_per_μm_eV": 3.15, "direct_absorption_at_589_nm_per_μm": 0, "efficiency_of_an_ideal_solar_cell_0.5_μm_thick_by_direct_absorption_percent": 4.4}, "structure": {"cell": {"a": 7.384, "c": 6.207}, "sites": [["Ga", "2c", "1/3", "2/3", 0], ["Hf", "1a", 0, 0, 0], ["Br", "6k", 0.289, 0, 0.2443]], "relaxed_in": "r²SCAN+rVV10", "starting_structure": "a calculated one, made by putting other elements into a structure from the Materials Project or the Crystallography Open Database and relaxing it with the learned potential PET-OMat"}, "ground_state": {"method": "r²SCAN+rVV10", "program": "dft", "energy_above_hull_meV_per_atom": 54, "magnetic_order": "none"}, "notes_on_the_results": {"notes": ["Every transition is moved up by 0.58 eV, which makes the least direct gap 2.99 eV, as in HSE06. The band gap in HSE06 is 2.94 eV, and without phonons nothing is absorbed between the two.", "The transition across r²SCAN+rVV10's least direct gap, at A, is allowed: its Kane energy 2|p|²/m is 2.15 eV, as a mean over polarisations (3.2 across c and 0.00 along c). That is summed over the 2 transitions within about 0.03 eV of the lowest.", "Some polarisation reaches 1 per μm at 3.00 eV, and at 3.47 eV all of them do, a spread of 0.48 eV. By axis, it is first reached at 3.00 eV across c and 3.47 eV along c.", "Up to 10 eV, the mean ε₂, smoothed by 0.1 eV, has peaks of 7.1 at 3.4 eV, 4.3 at 5.1 eV, 6.9 at 6.3 eV and 6.3 at 7.7 eV.", "Sunlight (AM1.5G) offers 2.2 mA/cm² above the band gap of 2.94 eV, of which a film 500 nm thick on a mirror, with no reflection at its front, absorbs 1.8 by direct transitions. With only the radiative loss of a perfect absorber with that gap, a film's efficiency would be 4.4%.", "Spin–orbit coupling, which is left out, narrows the least direct gap by 0.08 eV, and may move the onsets by as much.", "The remaining notes are on the crystal's structure and ground state.", "Another structure of this formula, one from Alexandria in space group P2_1/c, lies 31 meV per atom below the crystal."]}, "run_times": {"this_property": ["HSE06 single point with band energies (9 atoms, 36 k-points, bands at 5 k-points): 17 s on 16 vCPUs (Intel Xeon).", "r²SCAN+rVV10 single point with independent-particle optics (9 atoms, 80 k-points, 103 bands, k·p interpolation between the k-points): 34 s on 4 vCPUs (AMD EPYC).", "r²SCAN+rVV10 single point with independent-particle optics (9 atoms, 80 k-points, 1 k-point for the optics, 24 empty bands): 19 s on 4 vCPUs (AMD EPYC).", "Together these used 8.1 vCPU-minutes."]}}